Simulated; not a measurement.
{"formula": "CsYS4", "space_group": "P4/nbm", "property": "band gap", "method": {"name": "HSE06, without phonons or spin–orbit coupling, but for the values that name the coupling", "program": "dft", "known_error": "In our tests on 150 semiconductors to which it gave 1 to 4 eV, HSE06 missed the measured gap by 0.3 eV on average, and was up to about 1 eV too narrow in ionic ones."}, "notes": ["HSE06's band edges were sought on its k-mesh, at points where the ground state's bands lie at or near their edges, and where its own levels pointed to a narrower gap. So a place that symmetry doesn't fix is usually taken from those bands, and is only rough.", "Coordinates of k are in the reciprocal axes of the conventional cell."], "values": {"band_gap_eV": 2.01, "gap_type": "indirect", "valence_top_at": "Γ", "conduction_bottom_at": "near k = (0.29, 0.29, 0)", "least_direct_gap_eV": 2.24, "least_direct_gap_at": "Γ", "band_gap_with_spin_orbit_eV": 2.01}, "structure": {"origin_choice": 2, "cell": {"a": 5.943, "c": 8.57}, "sites": [["Cs", "2a", 0.25, 0.25, 0], ["Y", "2b", 0.25, 0.25, 0.5], ["S", "8m", 0.1248, 0.8752, 0.3119]], "relaxed_in": "r²SCAN+rVV10", "starting_structure": "a calculated one, made by putting other elements into a structure from the Materials Project or the Crystallography Open Database and relaxing it with the learned potential PET-OMat"}, "ground_state": {"method": "r²SCAN+rVV10", "program": "dft", "energy_above_hull_meV_per_atom": 2, "band_gap_eV": 1.36, "magnetic_order": "none"}, "notes_on_the_results": {"notes": ["Spin–orbit coupling doesn't change the gap in r²SCAN on this structure, and so is taken not to change HSE06's."]}, "run_times": {"this_property": ["HSE06 single point with band energies (12 atoms, 64 k-points, bands at 1 k-point): 16 s on 16 vCPUs (Intel Xeon 6975P-C).", "r²SCAN single point, 2 runs (12 atoms): 5 s (36 k-points) and 10 s (150 k-points) on 4 vCPUs (Intel Xeon).", "r²SCAN single point with band energies (12 atoms, 36 k-points, bands at 65 k-points): 7 s on 16 vCPUs (AMD EPYC).", "r²SCAN single point with band energies (12 atoms, 36 k-points, bands at 17 k-points): 8 s on 4 vCPUs (Intel Xeon).", "r²SCAN+SOC single point with band energies (12 atoms, 36 k-points, with a search for the band edges over many further k-points): 8 s on 16 vCPUs (AMD EPYC).", "Together these used 9.8 vCPU-minutes.", "Of these, the runs added for a study of the band edges with spin–orbit coupling (methods run: r²SCAN, r²SCAN+SOC) used 5.5 vCPU-minutes.", "A calculation may also rest on runs that weren't added for it."]}}